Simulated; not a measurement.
{"formula": "RbNa5Te3", "space_group": "Cmcm", "property": "Bader charges", "method": {"name": "r²SCAN+rVV10, with Bader's analysis of the density", "program": "our DFT code", "known_error": "In our tests on over 100 crystals, our DFT code's and VASP's mean charges of an element differed by 0.01 e in the median, and by about 0.3 e at most, in perchlorates, where our DFT code's match a calculation with all the electrons."}, "notes": ["A Bader charge is not an oxidation state: in a salt it's usually smaller, and in an alloy it also counts how the atoms share the space.", "Our own script averages the atoms' charges, and gives any maximum of the density on a bond between two like atoms of a non-metal or metalloid to those atoms.", "The values leave out spin–orbit coupling.", "The remaining notes are on the crystal's structure and ground state.", "The gap in r²SCAN+rVV10 is typically 20 to 30% too narrow, by our tests.", "With spin–orbit coupling a gap in r²SCAN+rVV10 is usually too narrow, so it needn't be nearer the real one than the gap without."], "values": {"mean_charges_e": {"Rb": 0.8, "Na": 0.82, "Te": -1.63}, "mean_basin_volumes_Å3": {"Rb": 33.5, "Na": 11.0, "Te": 68.5}}, "structure": {"cell": {"a": 5.002, "b": 16.757, "c": 14.173}, "sites": [["Rb", "4c", 0, 0.1505, 0.25], ["Na", "4a", 0, 0, 0], ["Na", "8f", 0, 0.1929, 0.5653], ["Na", "8f", 0, 0.4559, 0.1391], ["Te", "4c", 0, 0.9128, 0.25], ["Te", "8f", 0, 0.3744, 0.5531]], "relaxed_in": "r²SCAN+rVV10", "starting_structure": "a calculated one from the Alexandria database"}, "ground_state": {"method": "r²SCAN+rVV10", "program": "our DFT code", "energy_above_hull_meV_per_atom": 38, "magnetic_order": "none"}, "run_times": {"this_property": ["Our DFT code, r²SCAN+rVV10 single point with Bader charges (18 atoms, 80 k-points): 19 s on 16 vCPUs (Intel Xeon)."]}}